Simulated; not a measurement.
{"formula": "Cd2Fe(PO4)2", "space_group": "P-1", "property": "orbital make-up of the electronic states", "method": {"name": "r²SCAN+U (U = 2.5 eV on Fe), with Löwdin's projections of the states", "program": "our DFT code", "known_error": "In our tests on eleven compounds of Cr to Ni, VASP's U, which acts on other orbitals than our DFT code's, gave the d states 1 to 9 points more of the valence edge, in one made the lowest empty state another band's, and moved the d states' centre up by up to 0.4 eV and the anion's p down by up to 0.6 in the five where those were compared, while another choice of orbitals often changes a share by 10 to 60% of itself."}, "notes": ["Our DFT code projects the states on free atoms' orbitals, made orthogonal by Löwdin's method, and our own script averages over energy, so counts and shares are approximate.", "A shell's centre is the mean energy of the middle 80% of its filled states, over all its element's atoms, and its marks are the means around their 10% and 90% points. Its count includes its share of the bonds, so a formally empty shell has one too.", "What a shell has below the lowest energy that is counted, as in the 2s bands of N, O and F, is left out, so its count can be short.", "In our tests against measurement (in arXiv:1505.05245 and arXiv:2007.11150), r²SCAN put the d states of Zn and Cd 1.6 to 3.2 eV too high.", "Energies are from the valence-band top, and states are counted down to −12 eV, or −17 for Cd 4d. A shell may have gaps between its marks, so its centre is a mean and needn't be a level. Weight in a distant band can pull a mark far out, and the centre too.", "The U lowers the filled states of the shell that it acts on and raises the empty ones, so these figures depend on its size.", "The shares of the highest filled and the lowest empty state are means over any states that are degenerate with them. Those within 0.3 eV can differ, since a flatter band nearby can outweigh that state.", "The remaining notes are on the crystal's structure and ground state.", "In our tests on oxides, the gap in r²SCAN with a U missed measured ones by 0.5 eV on average, and was about as often too wide as too narrow.", "r²SCAN+U can choose the wrong magnetic order, or give one to a crystal that really has none."], "caution": "Some of these results are doubtful; see the notes after them.", "values": {"filled_shells": {"Cd 4d": {"electrons_per_atom": 9.9, "centre_eV": -7.2, "lower_mark_eV": -7.9, "upper_mark_eV": -5.2}, "Fe 3d": {"electrons_per_atom": 6.1, "centre_eV": -3.37, "lower_mark_eV": -6.1, "upper_mark_eV": -0.2}, "P 3p": {"electrons_per_atom": 1.0, "centre_eV": -6.08, "lower_mark_eV": -7.9, "upper_mark_eV": -3.5}, "O 2p": {"electrons_per_atom": 5.1, "centre_eV": -3.95, "lower_mark_eV": -7.7, "upper_mark_eV": -1.6}}, "shares_within_0.3_eV_of_the_valence_band_top_percent": {"Fe 3d": 81, "O 2p": 10, "the rest": 8}, "shares_within_0.3_eV_of_the_conduction_band_bottom_percent": {"O 2p": 4, "Fe 3d": 3, "the rest": 92}, "shares_of_the_highest_filled_state_percent": {"Fe 3d": 81, "O 2p": 10, "the rest": 8}, "shares_of_the_lowest_empty_state_percent": {"Fe 3d": 4, "O 2p": 2, "the rest": 94}}, "structure": {"cell": {"a": 4.952, "b": 5.623, "c": 6.769, "alpha": 74.66, "beta": 86.59, "gamma": 68.94}, "sites": [["Cd", "2i", 0.2937, 0.2774, 0.3085], ["Fe", "1a", 0, 0, 0], ["P", "2i", 0.3676, 0.3302, 0.7834], ["O", "2i", 0.1878, 0.6147, 0.6752], ["O", "2i", 0.2328, 0.2298, 0.9867], ["O", "2i", 0.3263, 0.6787, 0.1645], ["O", "2i", 0.3901, 0.1427, 0.6475]], "relaxed_in": "r²SCAN+U (U = 2.5 eV on Fe)", "starting_structure": "a calculated one from the Open Quantum Materials Database"}, "ground_state": {"method": "r²SCAN+U", "program": "our DFT code", "energy_above_hull_meV_per_atom": 17, "magnetic_order": "antiferromagnetic"}, "notes_on_the_results": {"notes": ["The rest of the states lies in shells that aren't named, such as most elements' outer s, or in no orbital, as between the atoms. At the conduction-band bottom it is so large that the named shells are a poor description. Most metals' empty p shells aren't projected on, so their neighbours' counts and shares take in part of that weight.", "The remaining notes are on the crystal's structure and ground state.", "The electrons with a U may settle in several states, and this is the lowest that a search found in this cell."]}, "run_times": {"this_property": ["Our DFT code, r²SCAN+U single point with density of states (26 atoms, 80 k-points, 630-point k-mesh for the density of states, spin-polarised): 5.0 min on 16 vCPUs (Intel Xeon)."]}}